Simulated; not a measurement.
{"formula": "BaMg6Sn2", "space_group": "P4/mmm", "property": "orbital make-up of the electronic states", "method": {"name": "r²SCAN, with Löwdin's projections of the states", "program": "our DFT code", "known_error": "In our tests on 61 crystals, our DFT code and VASP agreed within 0.05 eV on a centre and 1 point on a share nine times in ten, but another choice of orbitals often changes a share by 10 to 60% of itself, and typically moves a centre by 0.1 eV, or by 0.3 for an early metal's d and 0.7 for a metal's p."}, "notes": ["Our DFT code projects the states on free atoms' orbitals, made orthogonal by Löwdin's method, and our own script averages over energy, so counts and shares are approximate.", "A shell's centre is the mean energy of the middle 80% of its filled states, over all its element's atoms, and its marks are the means around their 10% and 90% points. Its count includes its share of the bonds, so a formally empty shell has one too.", "Energies are from the Fermi level, and states are counted down to −17 eV. A shell may have gaps between its marks, so its centre is a mean and needn't be a level. Weight in a distant band can pull a mark far out, and the centre too.", "Densities of states are of both spins, and are converged to about 5%, except beside narrow peaks and in dips. Those at the Fermi level are averaged over about 0.1 eV, so beside a steep edge they take in its tail.", "The empty d shell of Ba is projected on for the shares, and not for the counts.", "The d shell of Ba is wide enough to take in part of the neighbours' states, so its weight at the Fermi level can be too high.", "These states are calculated without spin–orbit coupling, which would split Ba 5p and Sn 5p."], "caution": "Some of these results are doubtful; see the notes after them.", "structure": {"cell": {"a": 4.76, "c": 10.583}, "sites": [["Ba", "1a", 0, 0, 0], ["Mg", "1b", 0, 0, 0.5], ["Mg", "1d", 0.5, 0.5, 0.5], ["Mg", "4i", 0, 0.5, 0.302], ["Sn", "2h", 0.5, 0.5, 0.1435]], "relaxed_in": "r²SCAN", "starting_structure": "a calculated one from the Alexandria database"}, "values": {"filled_shells": {"Ba 5p": {"electrons_per_atom": 6.0, "centre_eV": -14.06, "lower_mark_eV": -14.1, "upper_mark_eV": -13.9}, "Sn 5s": {"electrons_per_atom": 1.7, "centre_eV": -7.36, "lower_mark_eV": -8.6, "upper_mark_eV": -3.1}, "Sn 5p": {"electrons_per_atom": 4.0, "centre_eV": -2.22, "lower_mark_eV": -4.8, "upper_mark_eV": -0.7}}, "states_at_the_fermi_level_per_eV_per_atom": 0.26, "mean_states_per_eV_per_atom_in_ranges_from_the_fermi_level": {"−1.5 to 0 eV": 0.42, "−0.3 to 0 eV": 0.28, "0 to 0.3 eV": 0.32, "0 to 1.5 eV": 0.42}, "shares_at_the_fermi_level_percent": {"Sn 5p": 26, "Ba 5d": 13, "Sn 5s": 3, "the rest": 58}, "states_at_the_fermi_level_per_eV_per_atom_of_its_element": {"Ba 5d": 0.31, "Sn 5s": 0.033, "Sn 5p": 0.3}}, "ground_state": {"method": "r²SCAN", "program": "our DFT code", "energy_above_hull_meV_per_atom": 28, "magnetic_order": "none"}, "notes_on_the_results": {"notes": ["Within 1.5 eV of the Fermi level the density of states, per eV and atom and averaged over about 0.1 eV, is highest (0.60) at +1.25 eV. Within 1.5 eV of the Fermi level it is lowest (0.26) at the Fermi level.", "The rest of the states lies in shells that aren't named, such as most elements' outer s, or in no orbital, as between the atoms. At the Fermi level it is so large that the named shells are a poor description. Most metals' empty p shells aren't projected on, so their neighbours' counts and shares take in part of that weight."]}, "run_times": {"this_property": ["Our DFT code, r²SCAN single point with density of states, 2 runs (9 atoms, 256 k-points, 1,372-point k-mesh for the density of states): 16 to 17 s each on 16 vCPUs (AMD EPYC).", "Of these, the runs added for the analysis of the shells (methods run: r²SCAN) used 4.5 vCPU-minutes.", "Of these, the runs added for the analysis of the Fermi level (methods run: r²SCAN) used 4.3 vCPU-minutes.", "A calculation may also rest on runs that weren't added for it."]}}